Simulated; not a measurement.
{"formula": "SrSe3", "space_group": "P-42_1m", "property": "infrared spectrum", "method": {"name": "r²SCAN+rVV10, from the harmonic vibrations at Γ and the Born charges, with the response to a field in r²SCAN", "program": "dft", "known_error": "In our tests of r²SCAN on 200 measured infrared and Raman lines of 41 crystals, half of the frequencies were within 1.6% and nine in ten within 7%, soft ones worst, but no intensity was compared with a measurement."}, "notes": ["By symmetry, the optical modes are 3A1 + 2B1, seen in Raman spectra alone; 3B2 + 6E, seen in both Raman and infrared spectra; and A2, seen in neither.", "Only a few kinds of bond are examined in naming a mode's motion, so it may also stretch others.", "The lines are at their harmonic, transverse frequencies. Stability away from Γ wasn't calculated. Intensities are areas, averaged over directions and for a mole of the formula as it's written. A relative one has the largest as 100, and is null where symmetry forbids the line. Brackets give the direction of the field that is absorbed. Only the main shares of the kinetic energy are given.", "The remaining notes are on the crystal's structure and ground state.", "The gap in r²SCAN+rVV10 is typically 20 to 30% too narrow, by our tests."], "caution": "The crystal's structure or ground state is in some doubt; see the notes after the results.", "values": {"infrared_active_lines": 9, "strongest_line_cm-1": 87, "its_intensity_km_per_mol": 159, "total_intensity_km_per_mol": 567, "highest_polar_longitudinal_frequency_cm-1": 252, "lines": [{"frequency_cm-1": 56, "symmetry": "A1", "relative_intensity": null, "raman_active": true, "kinetic_energy": "Se 100%", "motion": "shifts Se₃ groups"}, {"frequency_cm-1": 68, "symmetry": "E (⊥ c)", "relative_intensity": 15, "raman_active": true, "kinetic_energy": "Se 57%, Sr 43%"}, {"frequency_cm-1": 81, "symmetry": "B1", "relative_intensity": null, "raman_active": true, "kinetic_energy": "Sr 89%"}, {"frequency_cm-1": 87, "symmetry": "E (⊥ c)", "relative_intensity": 100, "raman_active": true, "kinetic_energy": "Sr 66%, Se 34%"}, {"frequency_cm-1": 95, "symmetry": "B2 (∥ c)", "relative_intensity": 36, "raman_active": true, "kinetic_energy": "Sr 66%, Se 34%"}, {"frequency_cm-1": 95, "symmetry": "E (⊥ c)", "relative_intensity": 10, "raman_active": true, "kinetic_energy": "Se 64%, Sr 36%", "motion": "turns Se₃ groups"}, {"frequency_cm-1": 106, "symmetry": "B1", "relative_intensity": null, "raman_active": true, "kinetic_energy": "Se 89%", "motion": "turns Se₃ groups"}, {"frequency_cm-1": 114, "symmetry": "A1", "relative_intensity": null, "raman_active": true, "kinetic_energy": "Se 100%", "motion": "bends Se₃ groups"}, {"frequency_cm-1": 115, "symmetry": "E (⊥ c)", "relative_intensity": 24, "raman_active": true, "kinetic_energy": "Se 88%"}, {"frequency_cm-1": 132, "symmetry": "B2 (∥ c)", "relative_intensity": 61, "raman_active": true, "kinetic_energy": "Se 94%", "motion": "bends Se₃ groups"}, {"frequency_cm-1": 137, "symmetry": "E (⊥ c)", "relative_intensity": 65, "raman_active": true, "kinetic_energy": "Se 85%, Sr 15%", "motion": "turns Se₃ groups"}, {"frequency_cm-1": 137, "symmetry": "A2", "relative_intensity": null, "raman_active": false, "kinetic_energy": "Se 100%", "motion": "turns Se₃ groups"}, {"frequency_cm-1": 229, "symmetry": "A1", "relative_intensity": null, "raman_active": true, "kinetic_energy": "Se 100%", "motion": "stretches Se–Se symmetrically"}, {"frequency_cm-1": 232, "symmetry": "B2 (∥ c)", "relative_intensity": 39, "raman_active": true, "kinetic_energy": "Se 100%", "motion": "stretches Se–Se symmetrically"}, {"frequency_cm-1": 251, "symmetry": "E (⊥ c)", "relative_intensity": 6, "raman_active": true, "kinetic_energy": "Se 99%", "motion": "stretches Se–Se antisymmetrically"}]}, "structure": {"cell": {"a": 7.146, "c": 4.016}, "sites": [["Sr", "2a", 0, 0, 0], ["Se", "2c", 0, 0.5, 0.1587], ["Se", "4e", 0.1972, 0.6972, 0.4877]], "relaxed_in": "r²SCAN+rVV10", "starting_structure": "a calculated one from the Alexandria database"}, "ground_state": {"method": "r²SCAN+rVV10", "program": "dft", "energy_above_hull_meV_per_atom": 32, "magnetic_order": "none"}, "notes_on_the_results": {"notes": ["The Born charges, as means over directions and each element's atoms, are 2.92 for Sr and −0.97 for Se. A line's dipole needn't follow from the mean Born charges, since their principal values run from −2.10 to 1.45 for Se.", "The remaining notes are on the crystal's structure and ground state.", "Learned potentials relaxed some other structures of this formula and put them higher, and DFT didn't calculate them, so one may still be lower."]}, "run_times": {"this_property": ["r²SCAN+rVV10 finite-difference Γ-point phonons with their ground state (8 atoms, 108 k-points): 1.7 min on 16 vCPUs (Intel Xeon).", "r²SCAN DFPT permittivity and Born charges with their ground state (8 atoms, 108 k-points, further k-points of its own for the field's response): 39 s on 16 vCPUs (Intel Xeon).", "Together these used 37 vCPU-minutes."]}}